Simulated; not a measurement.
{"material": "amorphous As₁₆S₈₄", "nominal_atomic_percent": {"As": 16.0, "S": 84.0}, "how_its_cells_were_made": "A learned potential (a NEP) cooled 6 melts of about 100 atoms (starting temperature 1200 K) at 0.7 K/ps, under 0.3 GPa, and another, PET-MAD, annealed them. VASP, in r²SCAN+rVV10 without spin, then relaxed each glass's atoms and volume at 0 K. The melts were cooled under a load, which was chosen to bring six trial glasses near their measured densities. So fast a quench leaves more disorder than a real glass has, and the composition may really crystallise or unmix.", "cell": "Number 3 of 6. One cell's values scatter about the glass's.", "atoms_in_the_cell": {"As": 16, "S": 84}, "structure": {"method": "A learned potential's quench, last relaxed in r²SCAN+rVV10 by our DFT code.", "cubic_cell_side_angstrom": 13.882, "positions_angstrom": {"As": [[6.36, 7.55, 8.31], [2.26, 13.34, 8.25], [10.86, 1.27, 2.3], [6.27, 2.3, 7.08], [6.21, 13.25, 5.69], [9.28, 1.32, 7.73], [2.98, 5.18, 11.06], [0.18, 8.58, 11.21], [9.58, 10.45, 11.83], [7.85, 11.1, 4.11], [0.45, 10.58, 8.69], [10.11, 10.96, 1.3], [3.06, 9.9, 0.29], [0.07, 5.25, 12.27], [7.34, 5.25, 0.6], [13.12, 0.96, 7.59]], "S": [[6.74, 3.32, 3.87], [10.23, 8.71, 1.55], [4.29, 10.22, 12.28], [2.38, 12.03, 0.71], [3.14, 6.73, 1.57], [3.7, 3.99, 8.08], [13.69, 8.43, 8.98], [11.19, 2.7, 5.42], [13.48, 2.31, 10.62], [7.63, 2.04, 2.53], [5.52, 5.03, 13.12], [7.88, 8.99, 12.46], [8.33, 13.44, 0.62], [13.84, 0.51, 11.48], [3.53, 7.35, 3.47], [7.36, 2.5, 12.14], [13.24, 9.64, 2.78], [13.56, 6.09, 4.64], [1.21, 7.19, 1.06], [10.53, 5.41, 8.29], [0.35, 11.79, 0.47], [1.91, 6.57, 7.16], [9.36, 2.97, 1.84], [12.37, 11.72, 8.22], [3.2, 8.38, 7.09], [4.97, 7.74, 6.45], [4.82, 8.28, 11.88], [3.04, 12.78, 6.16], [9.02, 5.92, 13.07], [5.73, 4.25, 8.17], [8.37, 2.97, 6.52], [6.73, 10.8, 9.62], [0.9, 5.34, 10.13], [6.39, 0.67, 11.76], [4.73, 11.66, 6.49], [5.12, 0.18, 13.22], [13.33, 11.64, 2.32], [10.72, 9.19, 10.4], [2.94, 5.06, 6.42], [8.42, 11.7, 10.27], [1.31, 0.67, 2.98], [3.22, 1.17, 2.67], [9.92, 11.75, 3.4], [1.46, 1.45, 7.65], [0.58, 10.8, 10.95], [3.14, 0.5, 12.27], [7.27, 9.62, 8.0], [8.21, 7.15, 11.64], [6.55, 7.21, 1.39], [10.57, 0.95, 4.52], [10.27, 2.52, 9.47], [2.02, 4.37, 12.99], [11.37, 13.65, 13.36], [9.34, 4.29, 9.68], [12.54, 3.49, 12.02], [6.37, 12.72, 3.48], [0.12, 5.48, 1.6], [3.58, 9.46, 3.4], [4.22, 0.22, 9.15], [4.76, 9.95, 1.82], [7.92, 11.41, 0.59], [12.98, 9.17, 5.96], [13.18, 2.37, 5.82], [6.31, 4.11, 11.46], [6.93, 6.97, 3.42], [8.95, 6.56, 3.54], [0.16, 1.45, 1.39], [9.56, 7.13, 8.04], [3.49, 1.52, 10.61], [4.98, 3.98, 2.93], [8.16, 12.17, 6.11], [9.34, 0.16, 12.86], [12.63, 2.7, 2.2], [3.15, 7.5, 10.87], [12.5, 6.17, 2.75], [10.0, 8.31, 3.57], [12.43, 6.95, 5.97], [7.88, 6.76, 6.82], [7.23, 0.85, 8.57], [12.13, 13.22, 11.5], [11.86, 8.27, 11.84], [13.0, 12.79, 6.57], [3.48, 2.98, 3.81], [0.47, 9.35, 4.53]]}}, "density": {"method": "The volume that VASP's r²SCAN+rVV10 gave after the learned potential's quench.", "known_error": "It was about 4% under the measured density in 32 chalcogenide glasses and films.", "g_per_cm3": 2.42}, "thermal_conductivity": {"method": "Calculated by the harmonic theory of Allen and Feldman, in r²SCAN+rVV10 without spin, by our plane-wave PAW DFT code. That relaxed the cell's atoms again at its volume, to 0.003 eV/Å, and found its force constants by perturbation theory, at 300 eV and Γ. They were interpolated to 4×4×4 wavevectors, with the long-ranged forces of the Born charges. A mode's diffusivity sums its couplings to the others by the heat flux, and we gave that sum's delta function a Gaussian's standard deviation of 0.6 meV, which is four spacings of the lower half of the modes. The modes have Bose–Einstein statistics, and the structure is frozen at every temperature. Anharmonicity, the long free paths of sound waves, any electrons' heat and a film's interfaces are left out.", "known_error": "It usually reads low, and it failed its check on changes. For about 35 chalcogenide glasses and films at room temperature, it gave a median of about 0.75 of the measured value, and 0.6 to 1.15 for eight in ten. Most bulk selenides read about 0.7, as did Ge₂Sb₂Te₅, the best-measured film, while one laboratory's films and two Te-rich glasses mostly read high. It followed the changes among bulk Ge–Ga–Se glasses, but among like tellurides it did worse than assuming none. Other temperatures are unchecked, and many such glasses soften or crystallise below 600 K.", "cautions": ["Some of these results are doubtful; see the notes after them."], "at_300_k_w_per_m_k": 0.172, "along_x_y_and_z_at_300_k_w_per_m_k": [0.207, 0.158, 0.152], "by_temperature_w_per_m_k": {"100 K": 0.153, "150 K": 0.163, "200 K": 0.168, "250 K": 0.171, "300 K": 0.172, "400 K": 0.174, "500 K": 0.174, "600 K": 0.175}, "notes_on_the_results": {"cautions": ["In this cell, some interpolated modes away from Γ are imaginary, and are left out."]}}, "dielectric_response": {"method": "Perturbation theory in r²SCAN+rVV10 by our DFT code, on one shifted k-point, with the ions' part from the harmonic modes at Γ. One soft mode can dominate that part in a cell.", "known_error": "These weren't checked against measurements, and defect levels in a quenched cell's gap can inflate them. In 99 chalcogenide cells the electronic constant was a median 6% above that of a method in VASP, and the static one 9%.", "electronic_dielectric_constant": 5.23, "static_dielectric_constant": 6.18, "mean_born_charges_e": {"As": 1.71, "S": -0.33}}, "run_times": ["r²SCAN+rVV10 relaxation, perturbation theory with a field and Allen–Feldman sums in our DFT code (100 atoms): 610 s on 16 vCPUs (AMD EPYC)."]}